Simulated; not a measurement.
{"formula": "LaNi2RuB", "space_group": "P4/mmm", "property": "relaxed structure and formation energy", "method": {"name": "r²SCAN", "program": "dft", "known_error": "On alloys and other crystals with few anions or none in our tests, it missed measured formation enthalpies by 0.05 eV per atom and volumes by 1.5% on average. Its competing phases and elements may have used any of our builds. Put on one zero, their energies agreed within 0.13 meV per atom in nine of ten, but about one magnetic run in fifty ended in another state."}, "notes": ["A learned potential took the relaxation's first steps, and DFT finished it. No distortion of lower symmetry was looked for, except any that an order of spins or orbitals brings, so the crystal may be unstable against one.", "The hull is built from a list of measured and predicted phases of these elements, in the same method. Most of those were relaxed by a learned potential and then loosely by DFT, which in a few left the potential's cell as it was.", "In our tests the cohesive energies of 22 transition metals missed by 0.4 eV per atom on average, and a compound carries its elements' errors in proportion.", "The states at the Fermi level are averaged over about 0.1 eV.", "Our list of phases has no other structure of this formula, so none was compared."], "values": {"formation_energy_eV_per_atom": -0.307, "energy_above_hull_meV_per_atom": 114, "cohesive_energy_eV_per_atom": 5.45, "band_gap_eV": 0.0, "states_at_fermi_level_per_eV_per_atom": 0.26, "unenhanced_sommerfeld_coefficient_mJ_per_K2_per_mol_of_atoms": 0.62, "density_g_per_cm3": 8.66, "volume_Å3_per_atom": 14.12, "magnetic_order": "none", "dimensions_of_bonding": 3, "is_polar": false, "nearest_neighbours_Å": {"Ni–B": 2.05, "Ru–B": 2.1, "La–Ru": 2.9}, "neighbours": {"La": "4 Ru at 2.90 Å and 8 Ni at 2.94 Å [cuboctahedron]", "Ni": "2 B at 2.05 Å (180° apart), 4 Ni at 2.90 Å, 4 La at 2.94 Å and 4 Ru at 2.94 Å", "Ru": "2 B at 2.10 Å (180° apart), 4 La at 2.90 Å and 8 Ni at 2.94 Å", "B": "4 Ni at 2.05 Å and 2 Ru at 2.10 Å [BNi₄Ru₂ octahedron]"}, "lowest_mixture_of_other_formulas": [{"formula": "LaRu2B2", "space_group": "Fddd", "share_of_atoms": 0.5, "formation_energy_eV_per_atom": -0.593, "structure_is_by_analogy": true}, {"formula": "La5Ni19", "space_group": "R-3m", "share_of_atoms": 0.4, "formation_energy_eV_per_atom": -0.252, "structure_is_by_analogy": true}, {"formula": "LaNi5", "space_group": "P6/mmm", "share_of_atoms": 0.1, "formation_energy_eV_per_atom": -0.235, "structure_is_from": "the Materials Project"}], "energy_above_that_mixture_meV_per_atom": 114}, "structure": {"cell": {"a": 4.096, "c": 4.208}, "sites": [["La", "1a", 0, 0, 0], ["Ni", "2e", 0, 0.5, 0.5], ["Ru", "1c", 0.5, 0.5, 0], ["B", "1d", 0.5, 0.5, 0.5]], "relaxed_in": "r²SCAN", "before_relaxation": {"source": "a calculated one from the Alexandria database", "space_group": "P4/mmm", "cell": {"a": 4.12, "c": 4.235}, "sites": [["La", "1a", 0, 0, 0], ["Ni", "2e", 0, 0.5, 0.5], ["Ru", "1c", 0.5, 0.5, 0], ["B", "1d", 0.5, 0.5, 0.5]]}}, "notes_on_the_results": {"notes": ["The formation energy is relative to double hcp La, ferromagnetic fcc Ni, hcp Ru and α-rhombohedral B.", "No lower state came from starting with parallel spins.", "Its electrons could fill whole bands, but these overlap the next by at least 0.87 eV."]}, "run_times": {"relaxation_and_ground_state": ["The learned potential PET-OMat, first guess at the structure, which DFT may not use (5 atoms): 8 s on 4 vCPUs (Intel Xeon).", "r²SCAN single point, 5 runs (5 atoms): from 6 s (432 k-points, light settings) to 11 s (432 k-points, spin-polarised, light settings) on 4 vCPUs, summing to 41 s.", "r²SCAN relaxation (5 atoms, 588 k-points, 5 steps): 11 s on 4 vCPUs (AMD EPYC).", "r²SCAN single point with band energies (5 atoms, 588 k-points, bands at 283 k-points): 16 s on 4 vCPUs (Intel Xeon).", "Together these used 5.1 vCPU-minutes."]}}